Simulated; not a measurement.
{"material": "amorphous SiO₂/largely crystalline HfO₂ with an oxide layer of 75% Sn and 25% Mg", "family": "dipole layers between amorphous silica and largely crystalline hafnia", "design": {"dopant": "Sn", "codopant": "Mg", "share": 25}, "added_cations_1e14_per_cm2": {"Mg": 1.81, "Sn": 5.44}, "method": "Learned potentials made this structure. NEP89 quenched the two films, and PET-MAD relaxed them, and then, with every mass set to 25 u, melted the middle of the stack at 5000 K, held it at 3200 K for 4.5 ps, cooled it to 1400 K in 9 ps and then to 100 K, and relaxed it. r²SCAN at 500 eV (PAW, Γ point, dipole correction) then relaxed it for up to 12 steps, towards 0.12 eV/Å. Atoms tagged 0 stayed where the potentials put them, and those tagged 2 moved as one body. The undoped stacks' and crystalline oxides' values were calculated beforehand in the DFT code, with the same PAW files. A threshold shift is the vacuum step of a blank, which is the same stack with a layer of HfO₂, less this stack's.", "check_against_measurements": "This method missed its check: for six elements, differences between mean shifts were 0.32 V off, where 0.25 was allowed and predicting no change gives 0.44. That supports a large change's direction, and not its size. The other quantities are unchecked. No measured shift was compared for Sn.", "limits": "There is no silicon channel, gate metal or fixed charge, and the layer was put at the interface by hand. The potentials have no explicit long-range electrostatics. PET-MAD's energies favour large dipoles more than r²SCAN's do, so it probably exaggerates differences between layers. The slab's free faces can set its gap. The melt's height is fixed by an assumed volume for each oxide, which the added thickness mostly repeats.", "note": "This is one small glass. Its step scatters from glass to glass by 0.6 to 1.2 V, depending on the layer, so only the mean of many is a prediction. A state's shares are as the DFT code divides it among the atoms, and another division would give other shares.", "zero_of_the_shifts": "The blank only adds HfO₂ to HfO₂, which should shift nothing, yet its vacuum step lies 0.26 ± 0.05 V from that of the stack with no layer, for an unknown cause. So the zero of these shifts is unsure by about that much, and those from the blank were mostly more negative than the measured ones. This layer's mean shift is negative from the blank and positive from the stack with no layer, so the calculation doesn't show which way it moves a threshold.", "threshold_shift_of_all_cells_V": {"mean": -0.098, "standard_error": 0.077, "cells": 116, "mean_from_the_stack_with_no_layer": 0.179}, "r2SCAN": {"vacuum_step_hafnia_less_silica_eV": -1.511, "slab_gap_eV": 2.829, "highest_filled_state_shares": {"Si": 0.04, "O": 0.94, "Hf": 0.0, "Sn": 0.0, "Mg": 0.01}, "lowest_empty_state_shares": {"Si": 0.02, "O": 0.58, "Hf": 0.03, "Sn": 0.37, "Mg": 0.01}, "threshold_shift_V": 0.115, "largest_force_left_eV_per_angstrom": 0.122, "dopants": {"Mg": {"effective_coordination_number": 3.9, "oxygen_bond_angstrom": 2.042, "share_of_its_oxygens_on_Si": 0.5, "share_of_its_oxygens_on_Hf": 0.5}, "Sn": {"effective_coordination_number": 4.9, "oxygen_bond_angstrom": 2.021, "share_of_its_oxygens_on_Si": 0.48, "share_of_its_oxygens_on_Hf": 0.39}}, "Si_O_Si_bridges": 41, "oxygens_on_one_Si": 14, "O_O_bonds": 0}, "structure_from_the_learned_potentials": {"cell_angstrom": [10.5, 10.5, 29.0], "elements": "Si O O Si O O O O O O O O O O Si O O O O Si O Si O Si O O O Si O O Si O Si Si O O O O O Si O O Si Si Si Si Si O O O O O O Si Si O O O Si Si Si Si O O O O O O Si Si O O O O Hf O O Hf Hf O O Hf O O O O O Hf Hf O O Hf Hf O O Hf O O O O O Hf O O O Hf Hf Hf O O Hf O O O Hf O O O O O O O O Hf O Hf Hf Hf Hf O O O O O O O O Hf Hf Hf Hf O O O O Sn Sn O Sn Mg O Sn O Sn O O O O O O O Sn O Mg O O", "tags": "1001111100110100100000001010110110011001000101000001100100111100111110012212212222211111122211212111212122211212122211221122112121112212122211111111111111111111111111", "positions_angstrom": [[5.682, 5.611, 10.039], [6.033, 1.217, 6.43], [3.886, 8.082, 8.746], [3.354, 5.844, 11.809], [4.637, 2.382, 14.872], [2.379, 3.83, 14.456], [10.153, 0.792, 9.766], [6.367, 6.881, 10.888], [4.447, 2.524, 8.156], [1.002, 2.716, 5.393], [1.978, 5.108, 11.539], [8.775, 1.875, 11.781], [8.086, 0.843, 8.115], [0.726, 8.431, 12.505], [3.244, 1.565, 8.686], [6.092, 9.52, 7.962], [10.316, 5.262, 12.845], [9.304, 9.105, 8.164], [6.905, 5.936, 6.158], [1.547, 9.244, 5.997], [5.449, 5.414, 8.409], [9.769, 4.477, 8.625], [0.288, 3.91, 7.525], [2.596, 6.413, 6.12], [6.276, 1.269, 10.944], [10.462, 9.365, 5.717], [8.022, 9.865, 10.275], [6.982, 0.121, 7.132], [3.117, 7.408, 12.148], [6.428, 4.312, 10.655], [2.14, 1.703, 6.008], [0.376, 3.168, 11.123], [7.023, 7.626, 12.227], [4.805, 9.402, 8.933], [7.857, 9.764, 6.064], [8.82, 3.262, 9.173], [2.148, 1.363, 15.048], [8.753, 5.523, 7.935], [1.642, 5.239, 5.522], [1.76, 0.501, 16.304], [5.622, 3.816, 6.257], [9.032, 7.354, 6.101], [8.516, 5.862, 6.371], [6.636, 10.18, 11.047], [4.952, 2.414, 6.606], [2.442, 0.968, 11.641], [9.152, 8.893, 6.529], [4.192, 6.049, 6.1], [2.104, 0.169, 5.456], [2.278, 7.878, 5.415], [9.487, 4.816, 5.51], [2.757, 1.728, 10.216], [1.627, 7.987, 9.99], [5.515, 5.344, 6.773], [2.284, 7.912, 8.497], [2.773, 9.884, 11.51], [2.138, 6.531, 7.675], [2.01, 1.713, 7.644], [8.986, 10.388, 9.105], [2.009, 8.444, 11.535], [0.431, 4.758, 11.391], [10.26, 1.683, 11.166], [3.814, 0.082, 8.524], [1.738, 9.137, 7.6], [10.366, 5.286, 9.936], [0.861, 0.917, 12.048], [4.134, 5.653, 10.429], [1.39, 1.429, 17.626], [3.096, 2.432, 14.263], [0.465, 4.179, 5.935], [3.65, 2.209, 5.658], [8.724, 8.624, 14.83], [7.229, 9.923, 23.541], [1.981, 2.912, 23.558], [10.223, 6.294, 18.23], [1.981, 9.916, 23.546], [4.424, 6.409, 23.607], [2.153, 8.139, 19.437], [5.854, 2.912, 22.067], [9.668, 2.916, 23.604], [7.228, 2.919, 23.534], [0.608, 9.917, 22.074], [9.67, 6.419, 23.598], [8.585, 7.281, 12.206], [2.847, 9.841, 16.579], [8.234, 6.238, 16.235], [3.808, 4.58, 17.891], [5.077, 3.021, 18.198], [7.568, 4.713, 19.548], [1.981, 6.419, 23.557], [4.425, 2.907, 23.602], [0.61, 2.918, 22.083], [2.37, 4.521, 19.45], [0.898, 2.828, 19.859], [9.994, 4.666, 21.789], [4.676, 9.595, 17.806], [2.017, 8.164, 21.594], [6.097, 6.335, 19.972], [3.433, 9.934, 19.404], [0.99, 4.672, 17.975], [7.265, 8.166, 21.589], [7.937, 4.239, 16.21], [9.992, 8.168, 21.783], [8.983, 4.569, 18.079], [2.02, 4.669, 21.601], [8.523, 8.167, 23.171], [3.273, 1.159, 23.18], [7.816, 1.048, 19.514], [0.798, 6.396, 19.942], [7.267, 4.674, 21.585], [2.177, 1.022, 19.545], [4.424, 9.909, 23.605], [9.815, 3.548, 15.974], [9.67, 9.917, 23.597], [8.52, 1.167, 23.168], [7.264, 1.167, 21.583], [5.32, 6.565, 16.035], [6.366, 4.799, 17.928], [9.993, 1.17, 21.784], [4.737, 1.16, 21.783], [0.999, 9.897, 19.978], [6.188, 2.94, 19.87], [4.742, 4.663, 21.792], [3.273, 8.159, 23.18], [4.75, 1.144, 17.422], [4.847, 6.331, 18.293], [8.52, 4.666, 23.172], [7.559, 8.394, 19.41], [5.855, 9.913, 22.072], [3.449, 2.688, 19.507], [0.467, 10.054, 15.902], [4.224, 5.134, 12.964], [2.017, 1.172, 21.595], [4.741, 8.161, 21.789], [3.337, 6.314, 19.744], [7.23, 6.418, 23.55], [8.753, 2.844, 19.688], [0.611, 6.417, 22.08], [5.86, 6.413, 22.077], [3.276, 4.66, 23.185], [10.188, 2.885, 18.106], [9.069, 1.154, 17.761], [3.532, 7.861, 17.852], [6.187, 10.112, 19.48], [6.078, 7.992, 17.975], [5.455, 5.53, 14.355], [6.011, 1.192, 15.663], [5.324, 9.484, 10.418], [7.516, 2.738, 10.533], [1.565, 8.251, 16.118], [0.841, 7.897, 17.871], [9.972, 7.336, 13.582], [7.88, 0.936, 15.05], [7.078, 7.865, 15.933], [6.876, 4.241, 14.548], [8.628, 6.625, 19.432], [6.752, 2.605, 16.948], [6.423, 7.141, 13.692], [3.247, 1.795, 12.759], [0.649, 6.744, 15.102], [5.866, 9.651, 15.998], [9.016, 10.274, 16.167], [8.716, 9.905, 19.951], [0.676, 4.649, 14.728], [8.297, 8.87, 17.423], [6.768, 9.25, 12.367]]}, "structure_after_r2SCAN": {"cell_angstrom": [10.5, 10.5, 29.0], "elements": "Si O O Si O O O O O O O O O O Si O O O O Si O Si O Si O O O Si O O Si O Si Si O O O O O Si O O Si Si Si Si Si O O O O O O Si Si O O O Si Si Si Si O O O O O O Si Si O O O O Hf O O Hf Hf O O Hf O O O O O Hf Hf O O Hf Hf O O Hf O O O O O Hf O O O Hf Hf Hf O O Hf O O O Hf O O O O O O O O Hf O Hf Hf Hf Hf O O O O O O O O Hf Hf Hf Hf O O O O Sn Sn O Sn Mg O Sn O Sn O O O O O O O Sn O Mg O O", "tags": "1001111100110100100000001010110110011001000101000001100100111100111110012212212222211111122211212111212122211212122211221122112121112212122211111111111111111111111111", "positions_angstrom": [[5.667, 5.491, 10.006], [6.033, 1.217, 6.43], [3.886, 8.082, 8.746], [3.328, 5.773, 11.758], [4.667, 1.913, 14.942], [2.397, 3.317, 14.439], [10.199, 0.735, 9.744], [6.383, 6.806, 10.67], [4.447, 2.524, 8.156], [1.002, 2.716, 5.393], [1.839, 5.288, 11.57], [9.016, 1.991, 11.826], [8.086, 0.843, 8.115], [0.849, 8.126, 12.545], [3.244, 1.565, 8.686], [6.092, 9.52, 7.962], [10.147, 4.826, 12.664], [9.304, 9.105, 8.164], [6.905, 5.936, 6.158], [1.547, 9.244, 5.997], [5.449, 5.414, 8.409], [9.769, 4.477, 8.625], [0.288, 3.91, 7.525], [2.596, 6.413, 6.12], [6.466, 1.194, 11.25], [10.462, 9.365, 5.717], [8.063, 9.845, 10.281], [6.982, 0.121, 7.132], [3.296, 7.364, 12.025], [6.376, 4.22, 10.76], [2.14, 1.703, 6.008], [0.611, 3.1, 10.772], [7.173, 7.395, 11.993], [4.805, 9.402, 8.933], [7.857, 9.764, 6.064], [8.784, 3.298, 9.233], [2.252, 0.733, 14.613], [8.753, 5.523, 7.935], [1.642, 5.239, 5.522], [1.77, -0.172, 15.808], [5.622, 3.816, 6.257], [9.032, 7.354, 6.101], [8.516, 5.862, 6.371], [6.698, 10.084, 11.104], [4.952, 2.414, 6.606], [2.545, 0.864, 11.588], [9.152, 8.893, 6.529], [4.192, 6.049, 6.1], [2.104, 0.169, 5.456], [2.278, 7.878, 5.415], [9.487, 4.816, 5.51], [2.806, 1.697, 10.213], [1.608, 7.91, 9.971], [5.515, 5.344, 6.773], [2.284, 7.912, 8.497], [2.742, 9.775, 11.44], [2.138, 6.531, 7.675], [2.01, 1.713, 7.644], [8.991, 10.382, 9.093], [2.059, 8.305, 11.502], [0.436, 4.628, 11.236], [10.411, 1.679, 11.076], [3.814, 0.082, 8.524], [1.738, 9.137, 7.6], [10.384, 5.311, 9.877], [0.982, 0.97, 12.04], [4.121, 5.447, 10.422], [1.371, 0.746, 17.117], [3.186, 1.99, 14.173], [0.465, 4.179, 5.935], [3.65, 2.209, 5.658], [8.748, 7.996, 14.45], [7.179, 9.179, 22.97], [1.931, 2.168, 22.987], [10.145, 5.615, 17.564], [1.932, 9.173, 22.975], [4.375, 5.665, 23.036], [2.083, 7.402, 18.899], [5.804, 2.168, 21.496], [9.619, 2.172, 23.033], [7.179, 2.176, 22.963], [0.559, 9.174, 21.503], [9.62, 5.676, 23.027], [8.727, 7.056, 11.848], [2.888, 9.221, 16.13], [8.32, 5.555, 15.777], [3.743, 3.896, 17.338], [5.017, 2.328, 17.597], [7.505, 4.001, 18.988], [1.931, 5.676, 22.986], [4.375, 2.163, 23.031], [0.561, 2.175, 21.512], [2.296, 3.843, 18.866], [0.875, 2.132, 19.313], [9.944, 3.923, 21.218], [4.678, 8.853, 17.358], [1.967, 7.421, 21.023], [6.035, 5.528, 19.414], [3.392, 9.164, 18.898], [0.938, 3.984, 17.357], [7.216, 7.423, 21.018], [7.943, 3.523, 15.707], [9.942, 7.424, 21.212], [8.944, 3.83, 17.566], [1.97, 3.926, 21.03], [8.474, 7.424, 22.6], [3.223, 0.416, 22.608], [7.715, 0.388, 18.939], [0.748, 5.629, 19.348], [7.217, 3.931, 21.014], [2.175, 0.287, 19.003], [4.374, 9.166, 23.034], [9.778, 2.828, 15.474], [9.62, 9.174, 23.026], [8.47, 0.423, 22.597], [7.214, 0.424, 21.012], [5.428, 5.888, 15.567], [6.322, 4.072, 17.326], [9.943, 0.427, 21.213], [4.688, 0.417, 21.212], [0.96, 9.181, 19.416], [6.13, 2.224, 19.287], [4.693, 3.92, 21.221], [3.223, 7.415, 22.609], [4.888, 0.364, 17.046], [4.81, 5.604, 17.734], [8.471, 3.923, 22.6], [7.579, 7.723, 18.92], [5.805, 9.169, 21.501], [3.41, 1.974, 18.9], [0.509, 9.394, 15.368], [3.955, 4.943, 12.98], [1.967, 0.428, 21.024], [4.691, 7.417, 21.218], [3.299, 5.621, 19.185], [7.181, 5.675, 22.979], [8.712, 2.112, 19.177], [0.562, 5.674, 21.509], [5.81, 5.67, 21.506], [3.226, 3.917, 22.614], [10.164, 2.168, 17.611], [9.105, 0.432, 17.257], [3.455, 7.116, 17.213], [6.118, 9.327, 19.064], [6.063, 7.279, 17.516], [5.629, 4.966, 13.851], [6.079, 0.472, 15.28], [5.341, 9.558, 10.415], [7.595, 2.722, 10.7], [1.815, 7.506, 15.762], [0.764, 7.255, 17.383], [10.038, 6.85, 13.333], [7.891, 0.238, 14.555], [7.108, 7.2, 15.526], [6.943, 3.571, 13.956], [8.58, 5.922, 18.821], [6.891, 1.844, 16.552], [6.6, 6.645, 13.364], [3.539, 1.58, 12.631], [0.652, 6.117, 14.863], [5.864, 8.945, 15.524], [9.078, 9.615, 15.695], [8.666, 9.268, 19.416], [0.66, 4.073, 14.529], [8.268, 8.238, 16.952], [6.835, 8.978, 12.292]]}, "run_times": ["melt and quench of 2 cells with the learned potential PET-MAD, 64 runs (166 atoms): 2,126 to 6,181 s each on 4 vCPUs (AMD EPYC, Intel Xeon).", "r²SCAN relaxation, 127 runs (166 atoms): 137 to 1,280 s each on 16 vCPUs (AMD EPYC, Intel Xeon).", "HSE06 single point, 4 runs (166 atoms): 487 to 764 s each on 16 vCPUs (AMD EPYC, Intel Xeon)."]}